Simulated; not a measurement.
{"formula": "Pb6(BAs4O16)(AsO4)", "space_group": "P-4", "property": "large polarons", "method": {"name": "r²SCAN, by Fröhlich's model and Feynman's solution of it, from the band masses, the Born charges and the vibrations at Γ", "program": "dft", "known_error": "In our tests on six simple semiconductors and halides, the electrons' coupling lay within 20% of the value that follows from measurements in five (listed by Devreese, arXiv:cond-mat/0004497) and was half of it in CuCl (whose measured phonon we took from memory), and holes, edges of d or f bands and compounds of Pb, Bi or Po weren't tested."}, "notes": ["Spin–orbit coupling is left out. Where an edge is made of the levels of Pb or As, other than s levels, it can change that carrier's mass severalfold, and the other values change with the mass.", "Masses are in electron masses, at the polar phonons' energy from each band edge, and α is the Fröhlich coupling. The model leaves out short-range forces, which can trap a carrier whatever its α.", "Here k is in the reciprocal vectors of the cell that is given.", "The remaining notes are on the crystal's structure and ground state.", "The gap in r²SCAN is typically 20 to 30% too narrow, by our tests.", "With spin–orbit coupling a gap in r²SCAN is usually too narrow, so it needn't be nearer the real one than the gap without."], "caution": "Some of these results are doubtful; see the notes after them.", "values": {"electron_frohlich_coupling": null, "electron_polaron_binding_meV": null, "electron_polaron_mass_m_e": null, "hole_frohlich_coupling": null, "hole_polaron_binding_meV": null, "hole_polaron_mass_m_e": null, "mean_longitudinal_polar_phonon_meV": null}, "structure": {"cell": {"a": 7.226, "c": 9.739}, "sites": [["Pb", "2g", 0, 0.5, 0.5313], ["Pb", "4h", 0.3353, 0.277, 0.8242], ["B", "1a", 0, 0, 0], ["As", "1d", 0.5, 0.5, 0.5], ["As", "4h", 0.226, 0.1975, 0.1979], ["O", "4h", 0.1397, 0.3572, 0.303], ["O", "4h", -0.005, 0.7186, 0.7276], ["O", "4h", 0.0457, 0.1647, 0.0811], ["O", "4h", 0.4187, 0.6735, 0.3999], ["O", "4h", 0.3998, 0.2931, 0.1051]], "relaxed_in": "r²SCAN", "starting_structure": "a calculated one from the Materials Project"}, "ground_state": {"method": "r²SCAN", "program": "dft", "energy_above_hull_meV_per_atom": 0, "magnetic_order": "none"}, "notes_on_the_results": {"notes": ["A polar vibration is so soft that the coupling depends on small errors in the forces. The lowest polar one lies at 20 cm⁻¹, and its kinetic energy is 53% Pb, 36% O and 11% As. Adding (2.5 meV)² to the square of each vibration's energy changes the coupling by more than our limit of 8%.", "ε∞ is 3.80 and ε₀ is too large to be sure of, and 1/ε∞ − 1/ε₀, as a mean over directions, is 0.235. The longitudinal polar modes that screen most lie between 6 and 109 meV. One mean stands for them only roughly. Of all this, only ε∞ counts as a value.", "Electrons, at a point near k = (0.5, 0.5, 0.27): the conductivity mass is 0.90, and α uses ⟨√m⟩² = 0.91. Summed over the polar modes, α is 5.44, and with a mean phonon of 30 meV the length √(ħ/2mω) is 11.9 Å. The polaron is bound by 175 meV, and its mass is 4.7. With the band's anisotropy, the coupling is taken to add to the polaron's mass as α = 5.55 would in a round band. The polaron's mass is unsure, since at so strong a coupling it rises steeply with any error in α, and the carrier may trap itself. None of these numbers for the electrons counts as a value, since they rest on that soft vibration.", "Holes, at X: the conductivity mass is 2.1, and α uses ⟨√m⟩² = 2.6. Summed over the polar modes, α is 9.38, and with a mean phonon of 29 meV the length √(ħ/2mω) is 7.0 Å. The polaron is bound by 358 meV, and its mass is 550. With the band's anisotropy, the coupling is taken to add to the polaron's mass as α = 11.80 would in a round band. By direction and band, the masses run from about 1.1 to 12 or more, so one mass stands for them only roughly. The polaron's binding and mass are unsure, since so strongly coupled a carrier may well trap itself and hop, which a large polaron's model doesn't describe. Another valley at a point near k = (0, 0, 0.3), 0.07 eV further from the gap, is left out. None of these numbers for the holes counts as a value, since they rest on that soft vibration.", "The lowest vibration at Γ, at 20 cm⁻¹, is too near zero to tell whether the crystal would distort.", "The remaining notes are on the crystal's structure and ground state.", "The crystal's relaxation moved far from the starting structure.", "The ground state's band edges weren't searched for again with spin–orbit coupling, so its gap with that may be too wide."]}, "run_times": {"this_property": ["r²SCAN DFPT Γ-point phonons, permittivity and Born charges with their ground state (32 atoms, 36 k-points, further k-points of its own for the field's response): 3.6 min on 16 vCPUs (Intel Xeon).", "r²SCAN single point with band energies, 5 runs (32 atoms, 36 k-points): from 14 s (bands at 6 k-points) to 1.8 min (bands at 91 k-points) on 16 vCPUs (Intel Xeon), summing to 3.9 min.", "r²SCAN single point with band energies (32 atoms, 36 k-points, bands at 1 k-point): 45 s on 4 vCPUs (Intel Xeon).", "Together these used 2.0 vCPU-hours."]}}